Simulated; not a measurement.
{"formula": "KPdF5", "space_group": "C2/c", "property": "orbital make-up of the electronic states", "method": {"name": "r²SCAN, with Löwdin's projections of the states", "program": "our DFT code", "known_error": "In our tests on 61 crystals, our DFT code and VASP agreed within 0.05 eV on a centre and 1 point on a share nine times in ten, but another choice of orbitals often changes a share by 10 to 60% of itself, and typically moves a centre by 0.1 eV, or by 0.3 for an early metal's d and 0.7 for a metal's p."}, "notes": ["Our DFT code projects the states on free atoms' orbitals, made orthogonal by Löwdin's method, and our own script averages over energy, so counts and shares are approximate.", "A shell's centre is the mean energy of the middle 80% of its filled states, over all its element's atoms, and its marks are the means around their 10% and 90% points. Its count includes its share of the bonds, so a formally empty shell has one too.", "What a shell has below the lowest energy that is counted, as in the 2s bands of N, O and F, is left out, so its count can be short.", "Energies are from the valence-band top, and states are counted down to −12 eV, or −17 for K 3p. A shell may have gaps between its marks, so its centre is a mean and needn't be a level. Weight in a distant band can pull a mark far out, and the centre too.", "The shares of the highest filled and the lowest empty state are means over any states that are degenerate with them. Those within 0.3 eV can differ, since a flatter band nearby can outweigh that state.", "The rest of the states lies in shells that aren't named, such as most elements' outer s, or in no orbital, as between the atoms. Most metals' empty p shells aren't projected on, so their neighbours' counts and shares take in part of that weight."], "caution": "The crystal's structure or ground state is in some doubt; see the notes after the results.", "structure": {"cell": {"a": 8.913, "b": 10.49, "c": 6.747, "beta": 128.31}, "sites": [["K", "4e", 0, 0.1253, 0.25], ["Pd", "4c", 0.25, 0.25, 0], ["F", "4e", 0, 0.6729, 0.25], ["F", "8f", 0.149, 0.0917, 0.0075], ["F", "8f", 0.2392, 0.3044, 0.2608]], "relaxed_in": "r²SCAN", "starting_structure": "a calculated one from the Alexandria database"}, "values": {"filled_shells": {"K 3p": {"electrons_per_atom": 6.0, "centre_eV": -9.57, "lower_mark_eV": -9.6, "upper_mark_eV": -9.5}, "Pd 4d": {"electrons_per_atom": 7.5, "centre_eV": -3.51, "lower_mark_eV": -5.9, "upper_mark_eV": -0.2}, "F 2p": {"electrons_per_atom": 5.5, "centre_eV": -2.53, "lower_mark_eV": -5.4, "upper_mark_eV": -0.6}}, "shares_within_0.3_eV_of_the_valence_band_top_percent": {"F 2p": 59, "Pd 4d": 38, "the rest": 3}, "shares_within_0.3_eV_of_the_conduction_band_bottom_percent": {"Pd 4d": 55, "F 2p": 38, "the rest": 8}, "shares_of_the_highest_filled_state_percent": {"F 2p": 62, "Pd 4d": 36, "the rest": 2}, "shares_of_the_lowest_empty_state_percent": {"Pd 4d": 56, "F 2p": 36, "the rest": 8}}, "ground_state": {"method": "r²SCAN", "program": "our DFT code", "energy_above_hull_meV_per_atom": 34, "magnetic_order": "none"}, "notes_on_the_results": {"notes": ["The highest energy at which K 3p holds most of the states is −9.49 eV, and the next band begins 1.70 eV above that.", "The remaining notes are on the crystal's structure and ground state.", "The crystal lies 34 meV per atom above another structure of this formula, one built by analogy in space group P2_12_12_1.", "In our tests on compounds of Rh, Ir, Pd, Pt or Au with oxygen or a halogen, so narrow a gap in r²SCAN was typically 45 to 65% narrower than HSE06's, which may itself be too wide."]}, "run_times": {"this_property": ["Our DFT code, r²SCAN single point with density of states (14 atoms, 5×5×5 k-mesh, 1,100-point k-mesh for the density of states): 28 s on 16 vCPUs (AMD EPYC)."]}}